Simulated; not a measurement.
{"series": "A molecule breaks one of a surface atom's bonds (the etchant: HCl; the proton's relay: none; the surface: Si(111), with one Cl on each top Si atom; the site: 1; the atom's end groups at first: Cl; the kind of bond: one to the solid; the earlier steps' gas: HCl)", "what_changes": "the number of earlier steps on that atom", "about": "These values are gathered from the members' own records, and the series may have further members that aren't given here. A pair of members is compared in the methods that have both. The methods disagree on it if two put it in opposite orders, each by more than any stated margin, and it's otherwise too close to tell if one is within that margin. Signs are counted likewise. A percentage is null where the mean size is within the margin. Agreement between methods doesn't show that they're right.", "quantities": [{"quantity": "the barrier from the lowest earlier minimum on the surface to the saddle, in eV", "methods_and_checks": [{"for": ["0, (*Si)₃SiCl, bond to *Si (a back bond)", "2, (*Si)SiCl₃, bond to *Si (a back bond)"], "about": "Plane-wave PAW DFT on slabs in the DFT code, with no zero-point terms. A learned potential proposed the structures, r²SCAN+rVV10 converged them, and any other method is a single point on those. Where 17 saddles from the same search were set against experiments, mostly for small molecules on silicon and metals, r²SCAN+rVV10's energy from the gas was off by 0.38 eV on average (70% of their mean size), and too low in 16. Against seven measured activation energies of eliminations from silanes, halodisilanes and germanes in the gas, r²SCAN+rVV10 with zero-point terms was off by 0.18 eV on average (8%), and missed our mark on the changes between like reactions (0.28 eV off, or about 100% of their mean size). On those molecules ωB97M-V (7%) and CCSD(T) (5%) met our marks. The highest step of one atom's removal didn't predict the measured activation energies of eight whole etches of Si and SiO₂, and missed our mark. Three of those, all by halogens or their atoms, had a stage for which no path to a stable product was found, and the other five were off by 0.8 eV on average (about 80%). RPBE has no dispersion term, so can put a state that dispersion binds, as it does a large adsorbed molecule, far too high. The methods' agreement is therefore also counted without it."}, {"for": ["1, (*Si)₂SiCl₂, bond to *Si (a back bond)"], "about": "Plane-wave PAW DFT on slabs in the DFT code, with no zero-point terms. A learned potential proposed the structures, r²SCAN+rVV10 converged them, and any other method is a single point on those. Where 17 saddles from the same search were set against experiments, mostly for small molecules on silicon and metals, r²SCAN+rVV10's energy from the gas was off by 0.38 eV on average (70% of their mean size), and too low in 16. Against seven measured activation energies of eliminations from silanes, halodisilanes and germanes in the gas, r²SCAN+rVV10 with zero-point terms was off by 0.18 eV on average (8%), and missed our mark on the changes between like reactions (0.28 eV off, or about 100% of their mean size). On those molecules ωB97M-V (7%) and CCSD(T) (5%) met our marks. The highest step of one atom's removal didn't predict the measured activation energies of eight whole etches of Si and SiO₂, and missed our mark. Three of those, all by halogens or their atoms, had a stage for which no path to a stable product was found, and the other five were off by 0.8 eV on average (about 80%). RPBE has no dispersion term, so can put a state that dispersion binds, as it does a large adsorbed molecule, far too high. The methods' agreement is therefore also counted without it. A value “on a cluster” is a hybrid's on the slab, corrected to the named method on a cluster that is cut from it, and so isn't independent of that hybrid's."}], "members": [{"member": "0, (*Si)₃SiCl, bond to *Si (a back bond)", "note": "Its own record lists a doubt.", "r²SCAN+rVV10": 2.94, "HSE06-D3(BJ)": 3.01, "rev-vdW-DF2": 2.78, "RPBE": 3.54}, {"member": "1, (*Si)₂SiCl₂, bond to *Si (a back bond)", "note": "Its own record lists a doubt. Its layer is crowded, and the value includes that strain or its relief.", "r²SCAN+rVV10": 2.73, "CCSD(T) on a cluster": 3.11, "HSE06-D3(BJ)": 2.87, "rev-vdW-DF2": 2.54, "RPBE": 3.07, "ωB97M-V": 3.02}, {"member": "2, (*Si)SiCl₃, bond to *Si (a back bond)", "note": "No path was found. Earlier steps left its group in a pit, and the value includes the relief of any strain there. Its layer is crowded, and the value includes that strain or its relief."}], "agreement": {"margin": 0.03, "all methods but RPBE and CCSD(T) on a cluster": {"on_each_member's_sign": {"agree": 2, "disagree": 0}, "on_each_pair's_order": {"agree": 1, "disagree": 0}}, "all methods": {"on_each_member's_sign": {"agree": 2, "disagree": 0}, "on_each_pair's_order": {"agree": 1, "disagree": 0}}, "HSE06-D3(BJ) against r²SCAN+rVV10": {"on_each_member's_sign": {"agree": 2, "disagree": 0}, "on_each_pair's_order": {"agree": 1, "disagree": 0}, "mean_difference": 0.105, "mean_absolute_difference_as_percent_of_the_mean_size": 3.7, "mean_absolute_difference_in_changes_between_members_as_percent_of_their_mean_size": 33.3}, "rev-vdW-DF2 against r²SCAN+rVV10": {"on_each_member's_sign": {"agree": 2, "disagree": 0}, "on_each_pair's_order": {"agree": 1, "disagree": 0}, "mean_difference": -0.175, "mean_absolute_difference_as_percent_of_the_mean_size": 6.2, "mean_absolute_difference_in_changes_between_members_as_percent_of_their_mean_size": 14.3}, "RPBE against r²SCAN+rVV10": {"on_each_member's_sign": {"agree": 2, "disagree": 0}, "on_each_pair's_order": {"agree": 1, "disagree": 0}, "mean_difference": 0.47, "mean_absolute_difference_as_percent_of_the_mean_size": 16.6, "mean_absolute_difference_in_changes_between_members_as_percent_of_their_mean_size": 123.8}}}, {"quantity": "the largest rise on the whole way from the reactants to the products, any desorption included, in eV", "methods_and_checks": [{"for": ["0, (*Si)₃SiCl, bond to *Si (a back bond)", "2, (*Si)SiCl₃, bond to *Si (a back bond)"], "about": "Plane-wave PAW DFT on slabs in the DFT code, with no zero-point terms. A learned potential proposed the structures, r²SCAN+rVV10 converged them, and any other method is a single point on those. Where 17 saddles from the same search were set against experiments, mostly for small molecules on silicon and metals, r²SCAN+rVV10's energy from the gas was off by 0.38 eV on average (70% of their mean size), and too low in 16. Against seven measured activation energies of eliminations from silanes, halodisilanes and germanes in the gas, r²SCAN+rVV10 with zero-point terms was off by 0.18 eV on average (8%), and missed our mark on the changes between like reactions (0.28 eV off, or about 100% of their mean size). On those molecules ωB97M-V (7%) and CCSD(T) (5%) met our marks. The highest step of one atom's removal didn't predict the measured activation energies of eight whole etches of Si and SiO₂, and missed our mark. Three of those, all by halogens or their atoms, had a stage for which no path to a stable product was found, and the other five were off by 0.8 eV on average (about 80%). RPBE has no dispersion term, so can put a state that dispersion binds, as it does a large adsorbed molecule, far too high. The methods' agreement is therefore also counted without it."}, {"for": ["1, (*Si)₂SiCl₂, bond to *Si (a back bond)"], "about": "Plane-wave PAW DFT on slabs in the DFT code, with no zero-point terms. A learned potential proposed the structures, r²SCAN+rVV10 converged them, and any other method is a single point on those. Where 17 saddles from the same search were set against experiments, mostly for small molecules on silicon and metals, r²SCAN+rVV10's energy from the gas was off by 0.38 eV on average (70% of their mean size), and too low in 16. Against seven measured activation energies of eliminations from silanes, halodisilanes and germanes in the gas, r²SCAN+rVV10 with zero-point terms was off by 0.18 eV on average (8%), and missed our mark on the changes between like reactions (0.28 eV off, or about 100% of their mean size). On those molecules ωB97M-V (7%) and CCSD(T) (5%) met our marks. The highest step of one atom's removal didn't predict the measured activation energies of eight whole etches of Si and SiO₂, and missed our mark. Three of those, all by halogens or their atoms, had a stage for which no path to a stable product was found, and the other five were off by 0.8 eV on average (about 80%). RPBE has no dispersion term, so can put a state that dispersion binds, as it does a large adsorbed molecule, far too high. The methods' agreement is therefore also counted without it. A value “on a cluster” is a hybrid's on the slab, corrected to the named method on a cluster that is cut from it, and so isn't independent of that hybrid's."}], "members": [{"member": "0, (*Si)₃SiCl, bond to *Si (a back bond)", "note": "Its own record lists a doubt.", "r²SCAN+rVV10": 2.94, "HSE06-D3(BJ)": 3.01, "rev-vdW-DF2": 2.78, "RPBE": 3.59}, {"member": "1, (*Si)₂SiCl₂, bond to *Si (a back bond)", "note": "Its own record lists a doubt. Its layer is crowded, and the value includes that strain or its relief.", "r²SCAN+rVV10": 2.73, "CCSD(T) on a cluster": 3.11, "HSE06-D3(BJ)": 2.87, "rev-vdW-DF2": 2.54, "RPBE": 3.12, "ωB97M-V": 3.02}, {"member": "2, (*Si)SiCl₃, bond to *Si (a back bond)", "note": "No path was found. Earlier steps left its group in a pit, and the value includes the relief of any strain there. Its layer is crowded, and the value includes that strain or its relief."}], "agreement": {"margin": 0.03, "all methods but RPBE and CCSD(T) on a cluster": {"on_each_member's_sign": {"agree": 2, "disagree": 0}, "on_each_pair's_order": {"agree": 1, "disagree": 0}}, "all methods": {"on_each_member's_sign": {"agree": 2, "disagree": 0}, "on_each_pair's_order": {"agree": 1, "disagree": 0}}, "HSE06-D3(BJ) against r²SCAN+rVV10": {"on_each_member's_sign": {"agree": 2, "disagree": 0}, "on_each_pair's_order": {"agree": 1, "disagree": 0}, "mean_difference": 0.105, "mean_absolute_difference_as_percent_of_the_mean_size": 3.7, "mean_absolute_difference_in_changes_between_members_as_percent_of_their_mean_size": 33.3}, "rev-vdW-DF2 against r²SCAN+rVV10": {"on_each_member's_sign": {"agree": 2, "disagree": 0}, "on_each_pair's_order": {"agree": 1, "disagree": 0}, "mean_difference": -0.175, "mean_absolute_difference_as_percent_of_the_mean_size": 6.2, "mean_absolute_difference_in_changes_between_members_as_percent_of_their_mean_size": 14.3}, "RPBE against r²SCAN+rVV10": {"on_each_member's_sign": {"agree": 2, "disagree": 0}, "on_each_pair's_order": {"agree": 1, "disagree": 0}, "mean_difference": 0.52, "mean_absolute_difference_as_percent_of_the_mean_size": 18.3, "mean_absolute_difference_in_changes_between_members_as_percent_of_their_mean_size": 123.8}}}, {"quantity": "the saddle's energy from the gas, in eV", "methods_and_checks": [{"for": ["0, (*Si)₃SiCl, bond to *Si (a back bond)", "2, (*Si)SiCl₃, bond to *Si (a back bond)"], "about": "Plane-wave PAW DFT on slabs in the DFT code, with no zero-point terms. A learned potential proposed the structures, r²SCAN+rVV10 converged them, and any other method is a single point on those. Where 17 saddles from the same search were set against experiments, mostly for small molecules on silicon and metals, r²SCAN+rVV10's energy from the gas was off by 0.38 eV on average (70% of their mean size), and too low in 16. Against seven measured activation energies of eliminations from silanes, halodisilanes and germanes in the gas, r²SCAN+rVV10 with zero-point terms was off by 0.18 eV on average (8%), and missed our mark on the changes between like reactions (0.28 eV off, or about 100% of their mean size). On those molecules ωB97M-V (7%) and CCSD(T) (5%) met our marks. The highest step of one atom's removal didn't predict the measured activation energies of eight whole etches of Si and SiO₂, and missed our mark. Three of those, all by halogens or their atoms, had a stage for which no path to a stable product was found, and the other five were off by 0.8 eV on average (about 80%). RPBE has no dispersion term, so can put a state that dispersion binds, as it does a large adsorbed molecule, far too high. The methods' agreement is therefore also counted without it."}, {"for": ["1, (*Si)₂SiCl₂, bond to *Si (a back bond)"], "about": "Plane-wave PAW DFT on slabs in the DFT code, with no zero-point terms. A learned potential proposed the structures, r²SCAN+rVV10 converged them, and any other method is a single point on those. Where 17 saddles from the same search were set against experiments, mostly for small molecules on silicon and metals, r²SCAN+rVV10's energy from the gas was off by 0.38 eV on average (70% of their mean size), and too low in 16. Against seven measured activation energies of eliminations from silanes, halodisilanes and germanes in the gas, r²SCAN+rVV10 with zero-point terms was off by 0.18 eV on average (8%), and missed our mark on the changes between like reactions (0.28 eV off, or about 100% of their mean size). On those molecules ωB97M-V (7%) and CCSD(T) (5%) met our marks. The highest step of one atom's removal didn't predict the measured activation energies of eight whole etches of Si and SiO₂, and missed our mark. Three of those, all by halogens or their atoms, had a stage for which no path to a stable product was found, and the other five were off by 0.8 eV on average (about 80%). RPBE has no dispersion term, so can put a state that dispersion binds, as it does a large adsorbed molecule, far too high. The methods' agreement is therefore also counted without it. A value “on a cluster” is a hybrid's on the slab, corrected to the named method on a cluster that is cut from it, and so isn't independent of that hybrid's."}], "members": [{"member": "0, (*Si)₃SiCl, bond to *Si (a back bond)", "note": "Its own record lists a doubt.", "r²SCAN+rVV10": 2.78, "HSE06-D3(BJ)": 2.85, "rev-vdW-DF2": 2.64, "RPBE": 3.59}, {"member": "1, (*Si)₂SiCl₂, bond to *Si (a back bond)", "note": "Its own record lists a doubt. Its layer is crowded, and the value includes that strain or its relief.", "r²SCAN+rVV10": 2.57, "CCSD(T) on a cluster": 2.95, "HSE06-D3(BJ)": 2.69, "rev-vdW-DF2": 2.39, "RPBE": 3.12, "ωB97M-V": 2.86}, {"member": "2, (*Si)SiCl₃, bond to *Si (a back bond)", "note": "No path was found. Earlier steps left its group in a pit, and the value includes the relief of any strain there. Its layer is crowded, and the value includes that strain or its relief."}], "agreement": {"margin": 0.03, "all methods but RPBE and CCSD(T) on a cluster": {"on_each_member's_sign": {"agree": 2, "disagree": 0}, "on_each_pair's_order": {"agree": 1, "disagree": 0}}, "all methods": {"on_each_member's_sign": {"agree": 2, "disagree": 0}, "on_each_pair's_order": {"agree": 1, "disagree": 0}}, "HSE06-D3(BJ) against r²SCAN+rVV10": {"on_each_member's_sign": {"agree": 2, "disagree": 0}, "on_each_pair's_order": {"agree": 1, "disagree": 0}, "mean_difference": 0.095, "mean_absolute_difference_as_percent_of_the_mean_size": 3.6, "mean_absolute_difference_in_changes_between_members_as_percent_of_their_mean_size": 23.8}, "rev-vdW-DF2 against r²SCAN+rVV10": {"on_each_member's_sign": {"agree": 2, "disagree": 0}, "on_each_pair's_order": {"agree": 1, "disagree": 0}, "mean_difference": -0.16, "mean_absolute_difference_as_percent_of_the_mean_size": 6.0, "mean_absolute_difference_in_changes_between_members_as_percent_of_their_mean_size": 19.0}, "RPBE against r²SCAN+rVV10": {"on_each_member's_sign": {"agree": 2, "disagree": 0}, "on_each_pair's_order": {"agree": 1, "disagree": 0}, "mean_difference": 0.68, "mean_absolute_difference_as_percent_of_the_mean_size": 25.4, "mean_absolute_difference_in_changes_between_members_as_percent_of_their_mean_size": 123.8}}}, {"quantity": "the adsorption energy, in eV", "methods_and_checks": [{"for": ["0, (*Si)₃SiCl, bond to *Si (a back bond)", "2, (*Si)SiCl₃, bond to *Si (a back bond)"], "about": "Plane-wave PAW DFT on slabs in the DFT code, with no zero-point terms. A learned potential proposed the structures, r²SCAN+rVV10 converged them, and any other method is a single point on those. Where 17 saddles from the same search were set against experiments, mostly for small molecules on silicon and metals, r²SCAN+rVV10's energy from the gas was off by 0.38 eV on average (70% of their mean size), and too low in 16. Against seven measured activation energies of eliminations from silanes, halodisilanes and germanes in the gas, r²SCAN+rVV10 with zero-point terms was off by 0.18 eV on average (8%), and missed our mark on the changes between like reactions (0.28 eV off, or about 100% of their mean size). On those molecules ωB97M-V (7%) and CCSD(T) (5%) met our marks. The highest step of one atom's removal didn't predict the measured activation energies of eight whole etches of Si and SiO₂, and missed our mark. Three of those, all by halogens or their atoms, had a stage for which no path to a stable product was found, and the other five were off by 0.8 eV on average (about 80%). RPBE has no dispersion term, so can put a state that dispersion binds, as it does a large adsorbed molecule, far too high. The methods' agreement is therefore also counted without it."}, {"for": ["1, (*Si)₂SiCl₂, bond to *Si (a back bond)"], "about": "Plane-wave PAW DFT on slabs in the DFT code, with no zero-point terms. A learned potential proposed the structures, r²SCAN+rVV10 converged them, and any other method is a single point on those. Where 17 saddles from the same search were set against experiments, mostly for small molecules on silicon and metals, r²SCAN+rVV10's energy from the gas was off by 0.38 eV on average (70% of their mean size), and too low in 16. Against seven measured activation energies of eliminations from silanes, halodisilanes and germanes in the gas, r²SCAN+rVV10 with zero-point terms was off by 0.18 eV on average (8%), and missed our mark on the changes between like reactions (0.28 eV off, or about 100% of their mean size). On those molecules ωB97M-V (7%) and CCSD(T) (5%) met our marks. The highest step of one atom's removal didn't predict the measured activation energies of eight whole etches of Si and SiO₂, and missed our mark. Three of those, all by halogens or their atoms, had a stage for which no path to a stable product was found, and the other five were off by 0.8 eV on average (about 80%). RPBE has no dispersion term, so can put a state that dispersion binds, as it does a large adsorbed molecule, far too high. The methods' agreement is therefore also counted without it. A value “on a cluster” is a hybrid's on the slab, corrected to the named method on a cluster that is cut from it, and so isn't independent of that hybrid's."}], "members": [{"member": "0, (*Si)₃SiCl, bond to *Si (a back bond)", "note": "Its own record lists a doubt.", "r²SCAN+rVV10": -0.15, "HSE06-D3(BJ)": -0.16, "rev-vdW-DF2": -0.14, "RPBE": 0.06}, {"member": "1, (*Si)₂SiCl₂, bond to *Si (a back bond)", "note": "Its own record lists a doubt. Its layer is crowded, and the value includes that strain or its relief.", "r²SCAN+rVV10": -0.16, "CCSD(T) on a cluster": -0.15, "HSE06-D3(BJ)": -0.17, "rev-vdW-DF2": -0.15, "RPBE": 0.04, "ωB97M-V": -0.15}, {"member": "2, (*Si)SiCl₃, bond to *Si (a back bond)", "note": "Its own record lists a doubt. Earlier steps left its group in a pit, and the value includes the relief of any strain there. Its layer is crowded, and the value includes that strain or its relief.", "r²SCAN+rVV10": -0.16, "HSE06-D3(BJ)": -0.17, "rev-vdW-DF2": -0.15, "RPBE": 0.06, "ωB97M-V": -0.16}], "agreement": {"margin": 0.03, "all methods but RPBE and CCSD(T) on a cluster": {"on_each_member's_sign": {"agree": 3, "disagree": 0}, "on_each_pair's_order": {"agree": 0, "disagree": 0, "too_close_to_tell": 3}}, "all methods": {"on_each_member's_sign": {"agree": 0, "disagree": 3}, "on_each_pair's_order": {"agree": 0, "disagree": 0, "too_close_to_tell": 3}}, "HSE06-D3(BJ) against r²SCAN+rVV10": {"on_each_member's_sign": {"agree": 3, "disagree": 0}, "on_each_pair's_order": {"agree": 0, "disagree": 0, "too_close_to_tell": 3}, "mean_difference": -0.01, "mean_absolute_difference_as_percent_of_the_mean_size": 6.4, "mean_absolute_difference_in_changes_between_members_as_percent_of_their_mean_size": null}, "rev-vdW-DF2 against r²SCAN+rVV10": {"on_each_member's_sign": {"agree": 3, "disagree": 0}, "on_each_pair's_order": {"agree": 0, "disagree": 0, "too_close_to_tell": 3}, "mean_difference": 0.01, "mean_absolute_difference_as_percent_of_the_mean_size": 6.4, "mean_absolute_difference_in_changes_between_members_as_percent_of_their_mean_size": null}, "ωB97M-V against r²SCAN+rVV10": {"on_each_member's_sign": {"agree": 2, "disagree": 0}, "on_each_pair's_order": {"agree": 0, "disagree": 0, "too_close_to_tell": 1}, "mean_difference": 0.005, "mean_absolute_difference_as_percent_of_the_mean_size": 3.1, "mean_absolute_difference_in_changes_between_members_as_percent_of_their_mean_size": null}, "RPBE against r²SCAN+rVV10": {"on_each_member's_sign": {"agree": 0, "disagree": 3}, "on_each_pair's_order": {"agree": 0, "disagree": 0, "too_close_to_tell": 3}, "mean_difference": 0.21, "mean_absolute_difference_as_percent_of_the_mean_size": 134.0, "mean_absolute_difference_in_changes_between_members_as_percent_of_their_mean_size": null}}}, {"quantity": "the reaction energy, in eV", "methods_and_checks": [{"for": ["0, (*Si)₃SiCl, bond to *Si (a back bond)", "2, (*Si)SiCl₃, bond to *Si (a back bond)"], "about": "Plane-wave PAW DFT on slabs in the DFT code, with no zero-point terms. A learned potential proposed the structures, r²SCAN+rVV10 converged them, and any other method is a single point on those. Where 17 saddles from the same search were set against experiments, mostly for small molecules on silicon and metals, r²SCAN+rVV10's energy from the gas was off by 0.38 eV on average (70% of their mean size), and too low in 16. Against seven measured activation energies of eliminations from silanes, halodisilanes and germanes in the gas, r²SCAN+rVV10 with zero-point terms was off by 0.18 eV on average (8%), and missed our mark on the changes between like reactions (0.28 eV off, or about 100% of their mean size). On those molecules ωB97M-V (7%) and CCSD(T) (5%) met our marks. The highest step of one atom's removal didn't predict the measured activation energies of eight whole etches of Si and SiO₂, and missed our mark. Three of those, all by halogens or their atoms, had a stage for which no path to a stable product was found, and the other five were off by 0.8 eV on average (about 80%). RPBE has no dispersion term, so can put a state that dispersion binds, as it does a large adsorbed molecule, far too high. The methods' agreement is therefore also counted without it."}, {"for": ["1, (*Si)₂SiCl₂, bond to *Si (a back bond)"], "about": "Plane-wave PAW DFT on slabs in the DFT code, with no zero-point terms. A learned potential proposed the structures, r²SCAN+rVV10 converged them, and any other method is a single point on those. Where 17 saddles from the same search were set against experiments, mostly for small molecules on silicon and metals, r²SCAN+rVV10's energy from the gas was off by 0.38 eV on average (70% of their mean size), and too low in 16. Against seven measured activation energies of eliminations from silanes, halodisilanes and germanes in the gas, r²SCAN+rVV10 with zero-point terms was off by 0.18 eV on average (8%), and missed our mark on the changes between like reactions (0.28 eV off, or about 100% of their mean size). On those molecules ωB97M-V (7%) and CCSD(T) (5%) met our marks. The highest step of one atom's removal didn't predict the measured activation energies of eight whole etches of Si and SiO₂, and missed our mark. Three of those, all by halogens or their atoms, had a stage for which no path to a stable product was found, and the other five were off by 0.8 eV on average (about 80%). RPBE has no dispersion term, so can put a state that dispersion binds, as it does a large adsorbed molecule, far too high. The methods' agreement is therefore also counted without it. A value “on a cluster” is a hybrid's on the slab, corrected to the named method on a cluster that is cut from it, and so isn't independent of that hybrid's."}], "members": [{"member": "0, (*Si)₃SiCl, bond to *Si (a back bond)", "note": "Its own record lists a doubt.", "r²SCAN+rVV10": 1.11, "HSE06-D3(BJ)": 1.11, "rev-vdW-DF2": 1.11, "RPBE": 2.06}, {"member": "1, (*Si)₂SiCl₂, bond to *Si (a back bond)", "note": "Its own record lists a doubt. Its layer is crowded, and the value includes that strain or its relief.", "r²SCAN+rVV10": 0.11, "CCSD(T) on a cluster": 0.1, "HSE06-D3(BJ)": 0.24, "rev-vdW-DF2": 0.15, "RPBE": 0.81, "ωB97M-V": -0.01}, {"member": "2, (*Si)SiCl₃, bond to *Si (a back bond)", "note": "Its own record lists a doubt. Earlier steps left its group in a pit, and the value includes the relief of any strain there. Its layer is crowded, and the value includes that strain or its relief.", "r²SCAN+rVV10": -2.83, "HSE06-D3(BJ)": -2.54, "rev-vdW-DF2": -2.61, "RPBE": -4.22, "ωB97M-V": -2.64}], "agreement": {"margin": 0.03, "all methods but RPBE and CCSD(T) on a cluster": {"on_each_member's_sign": {"agree": 2, "disagree": 0, "too_close_to_tell": 1}, "on_each_pair's_order": {"agree": 3, "disagree": 0}}, "all methods": {"on_each_member's_sign": {"agree": 2, "disagree": 0, "too_close_to_tell": 1}, "on_each_pair's_order": {"agree": 3, "disagree": 0}}, "HSE06-D3(BJ) against r²SCAN+rVV10": {"on_each_member's_sign": {"agree": 3, "disagree": 0}, "on_each_pair's_order": {"agree": 3, "disagree": 0}, "mean_difference": 0.14, "mean_absolute_difference_as_percent_of_the_mean_size": 10.4, "mean_absolute_difference_in_changes_between_members_as_percent_of_their_mean_size": 7.4}, "rev-vdW-DF2 against r²SCAN+rVV10": {"on_each_member's_sign": {"agree": 3, "disagree": 0}, "on_each_pair's_order": {"agree": 3, "disagree": 0}, "mean_difference": 0.0867, "mean_absolute_difference_as_percent_of_the_mean_size": 6.4, "mean_absolute_difference_in_changes_between_members_as_percent_of_their_mean_size": 5.6}, "ωB97M-V against r²SCAN+rVV10": {"on_each_member's_sign": {"agree": 1, "disagree": 0, "too_close_to_tell": 1}, "on_each_pair's_order": {"agree": 1, "disagree": 0}, "mean_difference": 0.035, "mean_absolute_difference_as_percent_of_the_mean_size": 10.5, "mean_absolute_difference_in_changes_between_members_as_percent_of_their_mean_size": 10.5}, "RPBE against r²SCAN+rVV10": {"on_each_member's_sign": {"agree": 3, "disagree": 0}, "on_each_pair's_order": {"agree": 3, "disagree": 0}, "mean_difference": 0.0867, "mean_absolute_difference_as_percent_of_the_mean_size": 75.1, "mean_absolute_difference_in_changes_between_members_as_percent_of_their_mean_size": 59.4}}}]}